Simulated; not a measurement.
{"formula": "Hf6AuSn", "space_group": "Pm-3", "property": "electric field gradients and quadrupole couplings", "method": {"name": "r²SCAN", "program": "dft", "known_error": "In our tests on 74 crystals, 83 quadrupole couplings of various elements lay typically 10% from the measured ones, and within 25% four times in five, though small ones can be far off."}, "notes": ["The gradients are for atoms at rest. Vzz is the tensor's principal value of largest size. A coupling is the size of eQVzz/h, for the isotope's tabulated quadrupole moment Q (Stone, IAEA, INDC(NDS)-0833, 2021).", "Spin–orbit coupling is left out, which can move the gradients at and beside Hf, Au and Sn. In our tests it moved some heavy elements' by next to nothing, and Bi's in Bi₂Se₃ by over half."], "caution": "Some of these results are doubtful; see the notes after them.", "values": {"sites": {"Hf": {"Vzz_1e21_V_per_m2": 16.6, "asymmetry": 0.88, "Vzz_axis": "along ⟨100⟩ (towards a neighbouring Hf)", "isotope": "177Hf", "quadrupole_coupling_size_MHz": 1351, "highest_NQR_line_MHz": 265}, "Au": {"Vzz_1e21_V_per_m2": 0.0}, "Sn": {"Vzz_1e21_V_per_m2": 0.0}}}, "structure": {"cell": {"a": 5.499}, "sites": [["Hf", "6f", 0.2461, 0, 0.5], ["Au", "1a", 0, 0, 0], ["Sn", "1b", 0.5, 0.5, 0.5]], "relaxed_in": "r²SCAN", "starting_structure": "a calculated one from the Alexandria database"}, "ground_state": {"method": "r²SCAN", "program": "dft", "energy_above_hull_meV_per_atom": 33, "magnetic_order": "none"}, "notes_on_the_results": {"notes": ["Where the asymmetry is near 1, Vzz's sign and axis say little."]}, "run_times": {"this_property": ["r²SCAN single point with electric field gradients (8 atoms, 2,662 k-points): 13 s on 16 vCPUs (AMD EPYC).", "r²SCAN single point with electric field gradients (8 atoms, 1,024 k-points): 28 s on 4 vCPUs (AMD EPYC).", "Together these used 5.3 vCPU-minutes."]}}